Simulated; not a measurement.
{"material": "amorphous SiO₂/largely crystalline HfO₂ with an oxide layer of 75% Y and 25% P", "family": "dipole layers between amorphous silica and largely crystalline hafnia", "design": {"dopant": "P", "codopant": "Y", "share": 75}, "added_cations_1e14_per_cm2": {"P": 1.81, "Y": 5.44}, "method": "Learned potentials made this structure. NEP89 quenched the two films, and PET-MAD relaxed them, and then, with every mass set to 25 u, melted the middle of the stack at 5000 K, held it at 3200 K for 4.5 ps, cooled it to 1400 K in 9 ps and then to 100 K, and relaxed it. r²SCAN at 500 eV (PAW, Γ point, dipole correction) then relaxed it for up to 12 steps, towards 0.12 eV/Å. Atoms tagged 0 stayed where the potentials put them, and those tagged 2 moved as one body. The undoped stacks' and crystalline oxides' values were calculated beforehand in the DFT code, with the same PAW files. A threshold shift is the vacuum step of a blank, which is the same stack with a layer of HfO₂, less this stack's. In trials with P alone, no chain of bonds joined the silica to the hafnia in 3 of 16 cells. The shift of such a cell is that of two separate faces with the oxide between them, and not of a bonded gate stack.", "check_against_measurements": "This method missed its check: for six elements, differences between mean shifts were 0.32 V off, where 0.25 was allowed and predicting no change gives 0.44. That supports a large change's direction, and not its size. The other quantities are unchecked. No measured shift was compared for P. Measured with Y alone, in other stacks: −0.14 V for 0.1 nm of its oxide, and −0.22 V for 0.7 nm (Zheng et al., IEEE Transactions on Electron Devices, 2022).", "limits": "There is no silicon channel, gate metal or fixed charge, and the layer was put at the interface by hand. The potentials have no explicit long-range electrostatics. PET-MAD's energies favour large dipoles more than r²SCAN's do, so it probably exaggerates differences between layers. The slab's free faces can set its gap. The melt's height is fixed by an assumed volume for each oxide, which the added thickness mostly repeats.", "note": "This is one small glass. Its step scatters from glass to glass by 0.6 to 1.2 V, depending on the layer, so only the mean of many is a prediction. A state's shares are as the DFT code divides it among the atoms, and another division would give other shares.", "zero_of_the_shifts": "The blank only adds HfO₂ to HfO₂, which should shift nothing, yet its vacuum step lies 0.26 ± 0.05 V from that of the stack with no layer, for an unknown cause. So the zero of these shifts is unsure by about that much, and those from the blank were mostly more negative than the measured ones.", "threshold_shift_of_all_cells_V": {"mean": -0.339, "standard_error": 0.076, "cells": 128, "mean_from_the_stack_with_no_layer": -0.074}, "r2SCAN": {"vacuum_step_hafnia_less_silica_eV": -1.077, "slab_gap_eV": 3.892, "highest_filled_state_shares": {"O": 0.96, "Si": 0.0, "Hf": 0.04, "Y": 0.0, "P": 0.0}, "lowest_empty_state_shares": {"O": 0.48, "Si": 0.0, "Hf": 0.49, "Y": 0.03, "P": 0.0}, "threshold_shift_V": -0.625, "largest_force_left_eV_per_angstrom": 0.681, "dopants": {"P": {"effective_coordination_number": 3.98, "oxygen_bond_angstrom": 1.543, "share_of_its_oxygens_on_Si": 0.0, "share_of_its_oxygens_on_Hf": 0.62}, "Y": {"effective_coordination_number": 5.05, "oxygen_bond_angstrom": 2.246, "share_of_its_oxygens_on_Si": 0.44, "share_of_its_oxygens_on_Hf": 0.48}}, "Si_O_Si_bridges": 42, "oxygens_on_one_Si": 12, "O_O_bonds": 0}, "structure_from_the_learned_potentials": {"cell_angstrom": [10.5, 10.5, 29.0], "elements": "O O O O O Si Si Si Si O Si Si O O O O O O O O Si Si O O Si Si O O O O Si O O Si Si O O Si O O Si Si Si Si O Si O O O O O O Si Si O O O Si O O O O O Si O O O O O Si O O Hf O Hf Hf Hf Hf O O O O O O O O O O O Hf O O O O O O O O O O O O O O Hf Hf Hf O O O O O Hf Hf Hf O O O O O Hf Hf Hf Hf Hf Hf O Hf O Hf Hf O O O O O Hf Hf O O Hf O O O O O O O Y Y Y O P O Y Y Y P O O O O O O O O", "tags": "0110100111100100111001010110001111000011111110111000011100000000001110012211112111212112212221211212122112122121212112121221222211221111212221121111111111111111111111", "positions_angstrom": [[1.5, 6.109, 8.352], [2.423, 3.103, 16.112], [8.177, 6.688, 11.794], [9.453, 1.032, 5.025], [7.377, 9.092, 12.647], [4.208, 8.184, 6.03], [9.647, 2.476, 5.82], [3.659, 9.104, 14.874], [6.941, 7.536, 12.469], [3.685, 9.534, 10.414], [6.996, 4.145, 9.244], [3.072, 6.487, 8.219], [7.533, 4.379, 7.721], [9.519, 3.345, 12.439], [8.498, 3.562, 5.406], [2.8, 2.696, 7.344], [1.818, 1.158, 9.374], [1.803, 3.711, 12.14], [10.441, 8.116, 12.102], [9.347, 2.106, 7.383], [7.524, 4.675, 6.135], [0.373, 4.184, 12.778], [7.769, 8.031, 7.464], [0.87, 10.328, 11.271], [6.704, 9.218, 7.494], [0.362, 7.308, 8.654], [5.648, 7.376, 11.442], [3.265, 4.152, 5.26], [8.193, 6.123, 5.75], [9.105, 8.671, 5.224], [0.728, 10.453, 9.689], [4.069, 2.657, 11.529], [9.66, 0.426, 9.414], [5.522, 2.355, 10.908], [9.963, 10.041, 5.536], [0.976, 9.902, 5.017], [5.645, 8.907, 6.309], [2.952, 1.328, 8.209], [5.64, 0.715, 10.848], [0.95, 8.805, 9.161], [4.982, 6.178, 10.601], [9.747, 6.812, 11.486], [8.269, 2.746, 11.601], [3.404, 3.946, 12.294], [0.142, 5.622, 12.104], [2.338, 2.895, 5.788], [8.331, 1.165, 11.833], [3.758, 6.759, 9.67], [6.194, 5.461, 9.776], [3.351, 7.867, 7.383], [0.69, 3.065, 5.655], [9.98, 10.101, 7.159], [4.397, 5.188, 5.898], [4.899, 10.224, 9.693], [5.941, 9.223, 8.942], [4.083, 5.212, 11.541], [5.934, 4.643, 5.695], [2.359, 10.478, 5.632], [3.961, 5.355, 7.466], [3.424, 9.337, 5.21], [2.252, 0.192, 7.264], [2.692, 1.472, 5.037], [4.458, 0.77, 8.472], [8.807, 7.499, 6.357], [10.143, 7.243, 7.22], [4.354, 6.725, 5.283], [9.93, 6.779, 9.852], [8.24, 3.585, 10.168], [5.856, 2.974, 9.448], [9.003, 0.622, 7.94], [7.481, 0.161, 7.51], [7.238, 0.566, 17.1], [3.97, 4.968, 23.554], [5.12, 3.217, 23.979], [1.799, 8.486, 19.807], [3.567, 6.77, 17.633], [2.703, 3.357, 18.074], [0.355, 4.68, 16.276], [10.37, 3.227, 23.983], [1.057, 10.323, 20.336], [7.742, 8.371, 18.802], [8.298, 8.916, 16.236], [2.678, 3.225, 23.93], [7.233, 4.091, 17.946], [5.44, 4.968, 22.165], [1.623, 3.259, 20.11], [10.297, 8.471, 18.967], [5.439, 8.47, 22.163], [10.366, 10.226, 23.978], [9.212, 7.46, 17.577], [7.924, 10.224, 23.928], [7.966, 8.474, 21.971], [5.441, 1.472, 22.16], [9.275, 5.836, 18.878], [2.675, 10.222, 23.926], [9.49, 3.507, 20.071], [4.071, 4.798, 17.307], [2.719, 1.477, 21.97], [9.734, 0.457, 16.657], [2.717, 8.476, 21.966], [8.099, 0.374, 14.722], [5.117, 10.221, 23.975], [5.115, 6.719, 23.978], [5.18, 1.832, 14.726], [4.531, 3.439, 15.472], [1.305, 10.227, 22.452], [3.4, 0.161, 17.703], [7.968, 4.973, 21.973], [10.366, 6.723, 23.979], [0.47, 0.551, 13.927], [7.923, 6.727, 23.929], [3.779, 7.728, 15.806], [6.559, 3.221, 22.453], [8.802, 9.385, 20.108], [1.308, 3.227, 22.455], [2.975, 10.357, 15.759], [2.423, 8.829, 17.973], [7.97, 1.476, 21.972], [6.779, 10.018, 20.373], [7.927, 3.224, 23.93], [7.718, 4.741, 19.866], [3.968, 8.47, 23.551], [9.218, 8.474, 23.556], [0.445, 4.927, 19.641], [6.554, 6.72, 22.454], [9.221, 4.973, 23.557], [2.674, 6.726, 23.922], [3.973, 1.47, 23.554], [6.622, 6.505, 20.32], [0.186, 1.774, 19.495], [6.556, 10.222, 22.453], [0.189, 8.476, 22.166], [3.736, 7.433, 19.577], [1.796, 1.262, 18.17], [1.131, 6.683, 20.375], [4.336, 2.058, 17.95], [9.222, 1.476, 23.558], [5.71, 8.219, 19.539], [0.191, 1.479, 22.167], [2.719, 4.97, 21.968], [1.304, 6.724, 22.45], [0.394, 3.302, 17.868], [8.987, 0.727, 19.423], [0.189, 4.975, 22.164], [5.474, 7.381, 17.734], [6.621, 2.886, 12.028], [3.794, 4.156, 13.837], [5.234, 9.505, 14.662], [6.268, 7.8, 15.661], [2.182, 8.617, 11.593], [6.425, 1.323, 19.038], [0.562, 4.194, 14.385], [7.541, 4.682, 16.56], [2.896, 8.843, 13.519], [1.043, 1.243, 15.666], [6.342, 0.534, 13.386], [9.599, 10.125, 12.692], [8.346, 0.017, 16.204], [7.678, 6.231, 16.668], [6.587, 3.18, 20.298], [8.897, 4.155, 16.072], [6.544, 6.849, 13.856], [1.758, 5.365, 18.044], [6.397, 4.342, 15.62], [0.006, 6.587, 16.353], [4.876, 10.022, 18.813]]}, "structure_after_r2SCAN": {"cell_angstrom": [10.5, 10.5, 29.0], "elements": "O O O O O Si Si Si Si O Si Si O O O O O O O O Si Si O O Si Si O O O O Si O O Si Si O O Si O O Si Si Si Si O Si O O O O O O Si Si O O O Si O O O O O Si O O O O O Si O O Hf O Hf Hf Hf Hf O O O O O O O O O O O Hf O O O O O O O O O O O O O O Hf Hf Hf O O O O O Hf Hf Hf O O O O O Hf Hf Hf Hf Hf Hf O Hf O Hf Hf O O O O O Hf Hf O O Hf O O O O O O O Y Y Y O P O Y Y Y P O O O O O O O O", "tags": "0110100111100100111001010110001111000011111110111000011100000000001110012211112111212112212221211212122112122121212112121221222211221111212221121111111111111111111111", "positions_angstrom": [[1.5, 6.109, 8.352], [2.734, 2.564, 15.926], [8.325, 6.437, 11.793], [9.453, 1.032, 5.025], [7.539, 8.831, 12.568], [4.208, 8.184, 6.03], [9.647, 2.476, 5.82], [4.193, 8.614, 14.942], [7.083, 7.268, 12.451], [3.65, 9.56, 10.486], [7.037, 4.042, 9.227], [3.072, 6.487, 8.219], [7.533, 4.379, 7.721], [9.635, 3.174, 12.283], [8.498, 3.562, 5.406], [2.8, 2.696, 7.344], [1.807, 1.134, 9.364], [1.888, 3.558, 11.9], [10.56, 7.979, 12.055], [9.347, 2.106, 7.383], [7.524, 4.675, 6.135], [0.5, 3.974, 12.636], [7.769, 8.031, 7.464], [0.713, 10.439, 11.255], [6.704, 9.218, 7.494], [0.371, 7.31, 8.656], [5.76, 7.173, 11.482], [3.265, 4.152, 5.26], [8.193, 6.123, 5.75], [9.105, 8.671, 5.224], [0.688, 10.449, 9.662], [4.129, 2.44, 11.457], [9.616, 0.445, 9.413], [5.603, 2.212, 10.866], [9.963, 10.041, 5.536], [0.976, 9.902, 5.017], [5.645, 8.907, 6.309], [2.952, 1.328, 8.209], [5.76, 0.581, 10.795], [0.877, 8.829, 9.149], [5.042, 6.076, 10.545], [9.883, 6.644, 11.47], [8.323, 2.576, 11.552], [3.474, 3.774, 12.126], [0.269, 5.488, 12.17], [2.338, 2.895, 5.788], [8.376, 1.01, 11.97], [3.871, 6.724, 9.619], [6.289, 5.376, 9.76], [3.351, 7.867, 7.383], [0.69, 3.065, 5.655], [9.98, 10.101, 7.159], [4.397, 5.188, 5.898], [4.866, 10.171, 9.683], [5.895, 9.169, 8.918], [4.161, 5.009, 11.376], [5.934, 4.643, 5.695], [2.359, 10.478, 5.632], [3.961, 5.355, 7.466], [3.424, 9.337, 5.21], [2.252, 0.192, 7.264], [2.692, 1.472, 5.037], [4.458, 0.77, 8.472], [8.807, 7.499, 6.357], [10.143, 7.243, 7.22], [4.354, 6.725, 5.283], [9.999, 6.673, 9.847], [8.283, 3.382, 10.097], [5.884, 2.886, 9.418], [9.003, 0.622, 7.94], [7.481, 0.161, 7.51], [7.716, 0.029, 17.111], [4.461, 4.209, 23.438], [5.611, 2.458, 23.863], [2.251, 7.702, 19.751], [3.973, 6.112, 17.527], [3.076, 2.699, 17.923], [0.727, 4.046, 16.12], [10.861, 2.468, 23.867], [1.845, 9.612, 20.149], [8.135, 7.661, 18.596], [8.875, 8.487, 16.154], [3.169, 2.466, 23.814], [7.538, 3.656, 17.774], [5.932, 4.209, 22.049], [2.014, 2.524, 19.986], [10.723, 7.768, 18.922], [5.931, 7.711, 22.046], [10.858, 9.467, 23.862], [9.703, 6.822, 17.456], [8.416, 9.465, 23.812], [8.458, 7.715, 21.855], [5.932, 0.712, 22.044], [9.71, 5.181, 18.741], [3.166, 9.462, 23.809], [9.866, 2.796, 19.881], [4.469, 4.087, 17.096], [3.21, 0.718, 21.854], [10.18, 0.147, 16.478], [3.209, 7.716, 21.85], [8.424, -0.021, 14.688], [5.608, 9.461, 23.859], [5.606, 5.959, 23.862], [5.263, 1.465, 14.542], [4.78, 3.163, 15.189], [1.797, 9.468, 22.336], [3.612, -0.584, 17.858], [8.46, 4.214, 21.857], [10.857, 5.964, 23.863], [1.098, -0.494, 13.76], [8.414, 5.968, 23.812], [4.299, 7.195, 15.78], [7.05, 2.462, 22.337], [9.166, 8.603, 19.987], [1.8, 2.468, 22.338], [3.416, 9.772, 15.878], [2.796, 7.995, 17.867], [8.461, 0.717, 21.856], [7.181, 9.257, 20.255], [8.418, 2.465, 23.814], [8.136, 4.025, 19.711], [4.459, 7.71, 23.435], [9.709, 7.714, 23.44], [0.857, 4.225, 19.51], [7.046, 5.961, 22.338], [9.712, 4.214, 23.441], [3.165, 5.966, 23.805], [4.464, 0.711, 23.438], [7.104, 5.797, 20.222], [0.55, 1.148, 19.266], [7.048, 9.463, 22.337], [0.681, 7.716, 22.05], [4.175, 6.698, 19.488], [2.017, 0.667, 17.866], [1.545, 5.927, 20.297], [4.574, 1.28, 18.162], [9.713, 0.717, 23.441], [6.127, 7.451, 19.44], [0.682, 0.72, 22.05], [3.21, 4.211, 21.852], [1.795, 5.965, 22.334], [0.779, 2.781, 17.776], [9.536, -0.098, 19.375], [0.68, 4.215, 22.048], [5.909, 6.545, 17.667], [6.694, 2.777, 11.97], [3.876, 3.955, 13.678], [5.725, 9.143, 14.842], [6.746, 7.389, 15.758], [2.178, 8.992, 12.046], [6.654, 0.592, 19.0], [0.803, 3.699, 14.204], [7.905, 4.173, 16.376], [3.516, 8.469, 13.54], [1.585, 0.574, 15.437], [6.535, 0.194, 13.356], [9.646, 9.87, 12.729], [8.801, -0.426, 16.141], [8.176, 5.712, 16.435], [7.04, 2.451, 20.158], [9.248, 3.555, 15.954], [6.748, 6.596, 13.859], [2.25, 4.724, 18.002], [6.764, 3.877, 15.411], [0.52, 5.961, 16.26], [5.288, 9.221, 18.635]]}, "run_times": ["melt and quench of 2 cells with the learned potential PET-MAD, 64 runs (166 atoms): 2,109 to 5,119 s each on 4 vCPUs (AMD EPYC, Intel Xeon).", "r²SCAN relaxation, 128 runs (166 atoms): 110 to 1,414 s each on 16 vCPUs (AMD EPYC, Intel Xeon).", "HSE06 single point, 4 runs (166 atoms): 738 to 1,141 s each on 16 vCPUs (Intel Xeon)."]}